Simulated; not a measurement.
{"formula": "BaMnBr4", "space_group": "I4_1/amd", "property": "refractive index and optical absorption", "method": {"name": "r²SCAN+U+rVV10 by independent particles, moved to HSE06's gap, without excitons, local fields, phonons or spin–orbit coupling", "program": "dft", "known_error": "We have no test on magnets, and in our tests on 54 other crystals with direct gaps over 1.2 eV, it missed the refractive index measured below the gap by 3% on average."}, "notes": ["In a magnet one shift for all transitions is crude, and those within an ion's own shell, which colour many such crystals, are missing.", "The onsets share the error of HSE06's gap. We have no test on such salts of divalent manganese, and in our tests on ten ionic halides without moments, to which it gave 4 to 6 eV, HSE06 was 1.1 to 2.6 eV narrower than the measured band gap.", "The remaining notes are on the crystal's structure and ground state.", "In our tests on five chlorides and bromides, the gap in r²SCAN with a U was up to 1.5 eV too narrow.", "r²SCAN+U+rVV10 can choose the wrong magnetic order, or give one to a crystal that really has none."], "values": {"refractive_index_at_long_wavelengths": 1.74, "electronic_permittivity": 3.01, "refractive_index_at_589_nm": 1.77, "refractive_index_at_589_nm_by_polarisation": {"across c": 1.75, "along c": 1.8}, "birefringence_at_long_wavelengths": 0.041, "birefringence_at_589_nm": 0.045, "abbe_number": 31, "onset_of_direct_absorption_at_1_per_μm_eV": 5.32, "onset_above_band_gap_eV": 0.03, "onset_of_direct_absorption_at_10_per_μm_eV": 5.52, "direct_absorption_at_589_nm_per_μm": 0, "efficiency_of_an_ideal_solar_cell_0.5_μm_thick_by_direct_absorption_percent": 0.0}, "structure": {"origin_choice": 2, "cell": {"a": 10.17, "c": 8.871}, "sites": [["Ba", "4a", 0, 0.75, 0.125], ["Mn", "4b", 0, 0.25, 0.375], ["Br", "16h", 0, 0.0642, 0.1905]], "relaxed_in": "r²SCAN+U+rVV10 (U = 1.7 eV on Mn)", "starting_structure": "a calculated one from the Alexandria database"}, "ground_state": {"method": "r²SCAN+U+rVV10", "program": "dft", "energy_above_hull_meV_per_atom": 90, "magnetic_order": "antiferromagnetic"}, "notes_on_the_results": {"notes": ["Every transition is moved up by 0.70 eV, which makes the least direct gap 5.29 eV, as in HSE06. That is also its band gap.", "The transition across r²SCAN+U+rVV10's least direct gap, at Γ, is allowed: its Kane energy 2|p|²/m is 1.88 eV, as a mean over polarisations (2.8 across c and 0.00 along c). That is summed over the 2 transitions within about 0.03 eV of the lowest. Another strong transition lies only 0.15 eV higher, and isn't counted.", "Some polarisation reaches 1 per μm at 5.31 eV, and at 5.43 eV all of them do, a spread of 0.12 eV. By axis, it is first reached at 5.31 eV across c and 5.43 eV along c.", "Up to 12 eV, the mean ε₂, smoothed by 0.1 eV, has peaks of 2.7 at 6.3 eV, 4.8 at 8.0 eV and 3.6 at 10.1 eV."]}, "run_times": {"this_property": ["HSE06 single point with band energies (12 atoms, 3×3×3 k-mesh, bands at 6 k-points, spin-polarised): 82 s on 16 vCPUs (Intel Xeon).", "r²SCAN+U+rVV10 single point with independent-particle optics (12 atoms, 5×5×5 k-mesh, 151 bands, k·p interpolation between the k-points, spin-polarised): 45 s on 16 vCPUs (AMD EPYC).", "r²SCAN+U+rVV10 single point with independent-particle optics (12 atoms, 5×5×5 k-mesh, 1 k-point for the optics, 61 empty bands, spin-polarised): 32 s on 16 vCPUs (AMD EPYC).", "Together these used 42 vCPU-minutes."]}}